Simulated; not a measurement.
{"material": "amorphous SiO₂/largely crystalline HfO₂ with an oxide layer of 50% Ga and 50% Zr", "family": "dipole layers between amorphous silica and largely crystalline hafnia", "design": {"dopant": "Zr", "codopant": "Ga", "share": 50}, "added_cations_1e14_per_cm2": {"Ga": 3.63, "Zr": 3.63}, "method": "Learned potentials made this structure. NEP89 quenched the two films, and PET-MAD relaxed them, and then, with every mass set to 25 u, melted the middle of the stack at 5000 K, held it at 3200 K for 4.5 ps, cooled it to 1400 K in 9 ps and then to 100 K, and relaxed it. r²SCAN at 500 eV (PAW, Γ point, dipole correction) then relaxed it for up to 12 steps, towards 0.12 eV/Å. Atoms tagged 0 stayed where the potentials put them, and those tagged 2 moved as one body. The undoped stacks' and crystalline oxides' values were calculated beforehand in the DFT code, with the same PAW files. A threshold shift is the vacuum step of a blank, which is the same stack with a layer of HfO₂, less this stack's.", "check_against_measurements": "This method missed its check: for six elements, differences between mean shifts were 0.32 V off, where 0.25 was allowed and predicting no change gives 0.44. That supports a large change's direction, and not its size. The other quantities are unchecked. No measured shift was compared for Ga. No measured shift was compared for Zr.", "limits": "There is no silicon channel, gate metal or fixed charge, and the layer was put at the interface by hand. The potentials have no explicit long-range electrostatics. PET-MAD's energies favour large dipoles more than r²SCAN's do, so it probably exaggerates differences between layers. The slab's free faces can set its gap. The melt's height is fixed by an assumed volume for each oxide, which the added thickness mostly repeats.", "note": "This is one small glass. Its step scatters from glass to glass by 0.6 to 1.2 V, depending on the layer, so only the mean of many is a prediction. A state's shares are as the DFT code divides it among the atoms, and another division would give other shares.", "zero_of_the_shifts": "The blank only adds HfO₂ to HfO₂, which should shift nothing, yet its vacuum step lies 0.26 ± 0.05 V from that of the stack with no layer, for an unknown cause. So the zero of these shifts is unsure by about that much, and those from the blank were mostly more negative than the measured ones.", "threshold_shift_of_all_cells_V": {"mean": 0.006, "standard_error": 0.062, "cells": 125, "mean_from_the_stack_with_no_layer": 0.278}, "r2SCAN": {"vacuum_step_hafnia_less_silica_eV": -0.497, "slab_gap_eV": 3.641, "highest_filled_state_shares": {"Si": 0.0, "O": 0.94, "Hf": 0.06, "Zr": 0.0, "Ga": 0.0}, "lowest_empty_state_shares": {"Si": 0.0, "O": 0.46, "Hf": 0.54, "Zr": 0.0, "Ga": 0.0}, "threshold_shift_V": -0.664, "largest_force_left_eV_per_angstrom": 0.107, "dopants": {"Ga": {"effective_coordination_number": 4.1, "oxygen_bond_angstrom": 1.858, "share_of_its_oxygens_on_Si": 0.44, "share_of_its_oxygens_on_Hf": 0.5}, "Zr": {"effective_coordination_number": 5.56, "oxygen_bond_angstrom": 2.11, "share_of_its_oxygens_on_Si": 0.18, "share_of_its_oxygens_on_Hf": 0.77}}, "Si_O_Si_bridges": 44, "oxygens_on_one_Si": 8, "O_O_bonds": 0}, "structure_from_the_learned_potentials": {"cell_angstrom": [10.5, 10.5, 29.0], "elements": "Si Si O O Si O Si O Si Si O O O O O O Si O O Si O O Si O O O O O Si O O O O Si O O Si Si O O Si O Si Si O O Si Si O O O O O O Si O O O O O O O Si O O Si O Si Si O O Si O O O O O O Hf O Hf O O O Hf O O O O O O O Hf O O Hf O O O Hf O Hf Hf Hf Hf O Hf O Hf Hf O Hf O O O O O Hf O O Hf Hf O O Hf Hf O O O O O O O O O Hf Hf O O O Hf O Hf Hf O O O O Zr O Ga O Ga O Zr Ga O O O O O Zr Ga O Zr O", "tags": "0101000011100001110111100100111111100110000111000101011000111001111011102221111221112111112212221111212212212112212121122121211112111222112111121111111111111111111111", "positions_angstrom": [[4.026, 0.804, 6.048], [7.98, 4.419, 11.006], [7.85, 9.579, 5.202], [7.877, 5.737, 10.038], [6.425, 9.243, 5.959], [7.815, 1.216, 8.415], [9.622, 6.257, 5.877], [5.628, 2.714, 8.695], [5.168, 7.721, 10.982], [2.558, 2.623, 10.638], [1.488, 5.616, 11.495], [0.784, 2.546, 5.357], [5.471, 4.987, 5.408], [0.204, 5.222, 5.176], [9.85, 6.064, 7.496], [6.041, 7.608, 9.61], [6.905, 2.043, 9.478], [1.969, 9.966, 9.516], [6.724, 6.075, 7.469], [6.61, 6.183, 9.088], [10.359, 4.465, 9.606], [3.499, 3.833, 10.129], [0.43, 4.457, 11.115], [9.876, 7.841, 5.53], [8.093, 5.905, 5.367], [5.356, 9.262, 11.515], [2.8, 4.302, 5.296], [1.184, 4.244, 7.369], [6.423, 6.5, 13.526], [6.318, 1.081, 10.651], [1.611, 6.296, 9.009], [2.192, 1.95, 9.222], [1.017, 7.545, 17.057], [4.638, 3.973, 8.988], [5.519, 5.133, 9.613], [3.598, 0.368, 7.581], [8.024, 10.09, 8.325], [2.087, 6.786, 10.496], [5.768, 6.672, 12.06], [4.524, 2.376, 5.892], [1.084, 0.961, 5.66], [5.212, 10.276, 5.575], [9.383, 9.387, 5.771], [8.99, 9.314, 11.209], [9.495, 4.754, 11.88], [3.279, 1.8, 11.796], [1.238, 4.073, 5.758], [2.177, 0.593, 8.37], [4.113, 4.438, 7.549], [4.427, 9.669, 15.853], [6.049, 7.687, 5.561], [3.639, 7.217, 10.658], [2.629, 0.649, 5.179], [8.278, 9.404, 9.758], [6.289, 0.046, 11.901], [6.734, 9.429, 7.562], [9.28, 9.691, 7.377], [1.032, 0.646, 7.248], [7.973, 3.136, 10.021], [1.152, 3.066, 11.335], [1.232, 8.035, 10.998], [10.432, 10.447, 5.078], [4.257, 4.004, 5.991], [7.898, 10.092, 12.18], [7.021, 3.994, 12.202], [1.398, 9.629, 11.008], [10.366, 10.168, 11.177], [0.467, 5.274, 8.389], [2.608, 0.97, 13.073], [9.119, 7.826, 11.754], [2.324, 10.056, 12.255], [6.55, 6.152, 5.874], [5.384, 9.831, 23.11], [7.85, 8.412, 21.767], [2.835, 9.955, 23.223], [5.74, 5.265, 14.367], [4.352, 7.115, 15.952], [0.117, 1.317, 21.216], [5.264, 4.872, 19.166], [10.358, 9.982, 23.266], [9.686, 1.408, 22.913], [6.45, 7.961, 14.142], [0.081, 8.279, 21.193], [3.978, 3.254, 19.195], [9.453, 4.746, 22.78], [9.629, 10.214, 14.558], [4.04, 1.447, 17.392], [8.79, 7.356, 16.152], [6.559, 3.157, 19.084], [0.161, 4.702, 21.162], [2.946, 6.612, 23.151], [7.874, 4.56, 21.596], [5.282, 1.572, 19.075], [0.45, 3.071, 23.06], [8.319, 6.438, 23.241], [6.606, 10.016, 21.54], [8.717, 8.22, 18.85], [1.137, 1.735, 16.919], [5.327, 4.958, 21.171], [2.896, 8.391, 16.514], [5.414, 1.356, 21.304], [7.792, 6.718, 17.782], [4.089, 8.294, 22.661], [1.779, 3.067, 21.534], [10.486, 1.791, 15.131], [2.602, 8.321, 21.247], [1.491, 10.018, 21.617], [1.016, 6.536, 19.549], [4.141, 1.108, 22.914], [10.444, 1.266, 18.66], [6.289, 5.256, 17.33], [9.511, 8.087, 22.818], [0.259, 6.498, 23.122], [4.114, 6.414, 18.815], [2.68, 4.86, 21.306], [9.375, 3.116, 18.71], [5.667, 1.798, 23.922], [2.647, 3.008, 17.576], [8.711, 0.473, 19.3], [8.537, 3.018, 23.622], [6.815, 6.386, 21.723], [0.224, 4.63, 19.099], [7.925, 0.928, 22.192], [9.398, 5.608, 18.007], [4.209, 4.995, 22.815], [0.222, 8.33, 18.883], [5.293, 8.243, 21.042], [6.421, 8.332, 17.492], [3.764, 4.067, 16.388], [3.365, 3.072, 22.984], [1.027, 10.085, 19.51], [6.73, 6.477, 19.624], [9.032, 1.455, 16.828], [5.438, 6.824, 23.097], [2.619, 1.203, 21.392], [1.572, 6.522, 21.552], [7.754, 2.94, 17.387], [6.05, 10.106, 19.524], [5.897, 4.351, 23.602], [1.376, 2.865, 19.392], [10.382, 8.647, 15.546], [6.574, 1.189, 17.57], [4.995, 8.179, 19.048], [6.726, 2.865, 22.682], [0.232, 3.768, 14.946], [10.062, 9.72, 17.321], [0.116, 6.76, 14.364], [1.202, 1.467, 13.643], [10.305, 5.361, 16.001], [6.376, 2.768, 15.556], [4.902, 5.372, 16.017], [7.956, 5.912, 13.619], [5.863, 8.575, 15.696], [6.134, 0.699, 13.371], [7.462, 3.752, 14.207], [7.928, 0.318, 14.124], [1.726, 9.253, 15.211], [8.631, 2.081, 14.072], [7.01, 10.191, 15.639], [3.659, 1.162, 14.27], [1.226, 4.603, 17.34], [5.1, 1.057, 15.607], [9.518, 6.567, 12.941], [8.457, 4.324, 15.952], [7.967, 10.07, 17.768], [3.416, 9.036, 18.309]]}, "structure_after_r2SCAN": {"cell_angstrom": [10.5, 10.5, 29.0], "elements": "Si Si O O Si O Si O Si Si O O O O O O Si O O Si O O Si O O O O O Si O O O O Si O O Si Si O O Si O Si Si O O Si Si O O O O O O Si O O O O O O O Si O O Si O Si Si O O Si O O O O O O Hf O Hf O O O Hf O O O O O O O Hf O O Hf O O O Hf O Hf Hf Hf Hf O Hf O Hf Hf O Hf O O O O O Hf O O Hf Hf O O Hf Hf O O O O O O O O O Hf Hf O O O Hf O Hf Hf O O O O Zr O Ga O Ga O Zr Ga O O O O O Zr Ga O Zr O", "tags": "0101000011100001110111100100111111100110000111000101011000111001111011102221111221112111112212221111212212212112212121122121211112111222112111121111111111111111111111", "positions_angstrom": [[4.026, 0.804, 6.048], [7.875, 4.443, 10.985], [7.85, 9.579, 5.202], [7.83, 5.766, 10.02], [6.425, 9.243, 5.959], [7.815, 1.216, 8.415], [9.622, 6.257, 5.877], [5.628, 2.714, 8.695], [5.048, 7.75, 10.891], [2.487, 2.655, 10.609], [1.37, 5.665, 11.496], [0.784, 2.546, 5.357], [5.471, 4.987, 5.408], [0.204, 5.222, 5.176], [9.85, 6.064, 7.496], [5.939, 7.617, 9.536], [6.894, 2.042, 9.467], [1.898, 10.012, 9.546], [6.724, 6.075, 7.469], [6.562, 6.198, 9.075], [10.294, 4.509, 9.596], [3.484, 3.83, 10.132], [0.323, 4.497, 11.115], [9.876, 7.841, 5.53], [8.093, 5.905, 5.367], [5.159, 9.299, 11.374], [2.8, 4.302, 5.296], [1.184, 4.244, 7.369], [6.192, 6.564, 13.49], [6.235, 1.077, 10.582], [1.578, 6.313, 9.001], [2.186, 1.978, 9.179], [0.587, 7.674, 17.044], [4.626, 3.962, 8.991], [5.491, 5.135, 9.61], [3.598, 0.368, 7.581], [8.024, 10.09, 8.325], [1.982, 6.825, 10.495], [5.665, 6.735, 11.98], [4.524, 2.376, 5.892], [1.084, 0.961, 5.66], [5.212, 10.276, 5.575], [9.383, 9.387, 5.771], [8.852, 9.332, 11.223], [9.376, 4.779, 11.872], [3.105, 1.819, 11.812], [1.238, 4.073, 5.758], [2.177, 0.593, 8.37], [4.113, 4.438, 7.549], [3.983, 9.742, 15.749], [6.049, 7.687, 5.561], [3.531, 7.234, 10.61], [2.629, 0.649, 5.179], [8.21, 9.375, 9.741], [6.111, 0.041, 11.814], [6.734, 9.429, 7.562], [9.28, 9.691, 7.377], [1.032, 0.646, 7.248], [7.944, 3.135, 10.038], [1.07, 3.114, 11.272], [1.133, 8.079, 10.985], [10.432, 10.447, 5.078], [4.257, 4.004, 5.991], [7.692, 10.062, 12.144], [6.847, 4.056, 12.129], [1.26, 9.675, 11.019], [10.221, 10.197, 11.173], [0.467, 5.274, 8.389], [2.324, 1.073, 13.081], [9.013, 7.849, 11.764], [2.11, 10.122, 12.312], [6.55, 6.152, 5.874], [4.783, 9.933, 23.055], [7.248, 8.514, 21.713], [2.233, 10.056, 23.169], [5.431, 5.339, 14.278], [3.92, 7.176, 15.773], [-0.47, 1.428, 21.169], [4.74, 4.987, 19.073], [9.756, 10.084, 23.212], [9.084, 1.51, 22.859], [6.17, 8.017, 14.123], [-0.517, 8.372, 21.133], [3.457, 3.375, 19.132], [8.851, 4.847, 22.726], [9.248, 10.305, 14.523], [3.558, 1.54, 17.358], [8.388, 7.384, 16.1], [6.034, 3.269, 19.025], [-0.442, 4.806, 21.098], [2.344, 6.714, 23.096], [7.272, 4.662, 21.542], [4.772, 1.689, 19.032], [-0.152, 3.173, 23.005], [7.717, 6.54, 23.186], [6.004, 10.118, 21.486], [8.203, 8.315, 18.78], [0.667, 1.844, 16.838], [4.716, 5.092, 21.09], [2.469, 8.449, 16.438], [4.812, 1.458, 21.25], [7.308, 6.811, 17.713], [3.488, 8.396, 22.607], [1.177, 3.169, 21.48], [10.09, 1.878, 15.035], [2.0, 8.423, 21.193], [0.889, 10.12, 21.562], [0.474, 6.63, 19.495], [3.539, 1.21, 22.86], [9.939, 1.371, 18.575], [5.822, 5.339, 17.245], [8.91, 8.189, 22.764], [-0.343, 6.599, 23.068], [3.622, 6.531, 18.629], [2.078, 4.961, 21.252], [8.876, 3.208, 18.66], [5.065, 1.9, 23.867], [2.17, 3.118, 17.505], [8.202, 0.608, 19.222], [7.935, 3.119, 23.568], [6.214, 6.488, 21.669], [-0.274, 4.723, 19.045], [7.323, 1.03, 22.138], [8.89, 5.682, 17.969], [3.607, 5.097, 22.761], [-0.288, 8.433, 18.83], [4.689, 8.355, 20.978], [5.94, 8.414, 17.401], [3.313, 4.17, 16.328], [2.764, 3.174, 22.93], [0.49, 10.192, 19.459], [6.186, 6.594, 19.55], [8.559, 1.56, 16.754], [4.836, 6.926, 23.043], [2.018, 1.305, 21.338], [0.971, 6.624, 21.498], [7.283, 3.03, 17.347], [5.555, 10.208, 19.456], [5.296, 4.452, 23.547], [0.862, 2.956, 19.323], [9.965, 8.731, 15.523], [6.072, 1.289, 17.526], [4.518, 8.276, 18.974], [6.125, 2.967, 22.628], [-0.283, 3.874, 14.841], [9.559, 9.804, 17.269], [-0.182, 6.83, 14.39], [0.886, 1.578, 13.589], [9.83, 5.456, 15.962], [5.958, 2.834, 15.471], [4.485, 5.436, 15.886], [7.713, 5.951, 13.603], [5.402, 8.634, 15.592], [5.834, 0.685, 13.259], [7.116, 3.8, 14.159], [7.537, 0.374, 14.117], [1.294, 9.359, 15.183], [8.238, 2.125, 13.993], [6.584, 10.268, 15.616], [3.322, 1.352, 14.3], [0.74, 4.696, 17.278], [4.714, 1.135, 15.652], [9.302, 6.55, 12.929], [7.996, 4.394, 15.932], [7.47, 10.162, 17.719], [2.976, 9.161, 18.212]]}, "run_times": ["melt and quench of 2 cells with the learned potential PET-MAD, 64 runs (166 atoms): 2,154 to 4,766 s each on 4 vCPUs (AMD EPYC, Intel Xeon).", "r²SCAN relaxation, 128 runs (166 atoms): 99 to 749 s each on 16 vCPUs (AMD EPYC, Intel Xeon).", "HSE06 single point, 4 runs (166 atoms): 464 to 892 s each on 16 vCPUs (AMD EPYC, Intel Xeon)."]}